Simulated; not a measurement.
{"formula": "BaSe", "space_group": "R3m", "property": "spin–orbit splittings at the band edges", "method": {"name": "r²SCAN with spin–orbit coupling", "program": "dft", "known_error": "In our tests on 11 semiconductors with no atom heavier than tellurium, r²SCAN's split-off energies were typically 5% under the measured ones (in Carrier and Wei, arXiv:cond-mat/0403409), while its gaps are usually too narrow, and its spin splittings have had only one test against measurement (Sakano et al., arXiv:1205.3005)."}, "notes": ["The bands, and so the gap, were made self-consistent with spin–orbit coupling, with no atom moved.", "Coordinates of k are in the reciprocal axes of the conventional cell.", "The remaining notes are on the crystal's structure and ground state.", "The gap in r²SCAN+rVV10 is typically 20 to 30% too narrow, by our tests."], "caution": "Some of these results are doubtful; see the notes after them.", "values": {"r²SCAN_gap_without_the_coupling_eV": 2.41, "r²SCAN_gap_with_the_coupling_eV": 2.35, "valence_top_at": "Γ", "conduction_bottom_at": "zone-boundary point k = (0, 0.5, 1)", "valence_spin_splitting_meV": 0, "valence_spin_splitting_coefficient_α_eV_Å": "under 0.05", "conduction_spin_splitting_meV": 0, "conduction_spin_splitting_coefficient_α_eV_Å": "under 0.05"}, "measured": ["Measured on BaSe (phase not stated): band gap 3.42 eV (2 K, indirect, X-Γ).", "Measured on BaSe (NaCl structure, Fm-3m): band gap 3.42 eV (2 K, indirect, X-Gamma).", "Measured on BaSe (NaCl type, Fm-3m): band gap 3.42 eV (single crystal, 2 K, indirect, X conduction band to Γ valence band)."], "structure": {"cell": {"a": 4.562, "c": 23.98}, "sites": [["Ba", "3a", 0, 0, 0], ["Ba", "3a", 0, 0, 0.1688], ["Se", "3a", 0, 0, 0.4167], ["Se", "3a", 0, 0, 0.5852]], "relaxed_in": "r²SCAN+rVV10", "starting_structure": "a calculated one from the Alexandria database"}, "ground_state": {"method": "r²SCAN+rVV10", "program": "dft", "energy_above_hull_meV_per_atom": 80, "magnetic_order": "none"}, "notes_on_the_results": {"notes": ["Without the coupling, the valence edge at Γ has three levels within 384 meV. With it, the second pair of levels there lies 329 meV lower than the first, and the third 614 meV lower. The closest fit to one threefold level has a split-off energy of 358 meV. That doesn't count as a value, since levels so far apart may be unrelated, and fit by chance.", "Without the coupling, the conduction edge isn't a threefold level that lies clear of the other bands, so it gets no split-off energy.", "Spins at the valence edge: the band's two branches lie within 1 meV of each other. Near Γ they have no splitting that is linear in k, or one with a coefficient under 0.05 eV Å. The fit gives about 0.030, which is too small to be resolved here.", "Spins at the conduction edge: the band's two branches lie within 1 meV of each other. Near the zone-boundary point k = (0, 0.5, 1) they have no splitting that is linear in k, or one with a coefficient under 0.05 eV Å. The fit gives about 0.034, which is too small to be resolved here.", "The remaining notes are on the crystal's structure and ground state.", "The crystal lies 80 meV per atom above another structure of this formula, a measured one (COD 9008601) in space group Fm-3m."]}, "run_times": {"this_property": ["r²SCAN single point, 2 runs (4 atoms): 5 s (64 k-points) and 7 s (256 k-points) on 4 vCPUs (AMD EPYC).", "r²SCAN single point with band energies, 2 runs (4 atoms, 64 k-points): 5 s (bands at 9 k-points) and 9 s (bands at 48 k-points) on 4 vCPUs (AMD EPYC).", "r²SCAN+SOC single point with band energies (4 atoms, 64 k-points, with a search for the band edges over many further k-points): 10 s on 16 vCPUs (AMD EPYC).", "Together these used 4.4 vCPU-minutes."]}}